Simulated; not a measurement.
{"formula": "RbK2GdNb2O8", "space_group": "P-3m1", "property": "band gap", "method": {"name": "HSE06, without phonons or spin–orbit coupling", "program": "dft", "known_error": "In our tests on 35 oxides of early transition metals to which it gave over 4 eV, HSE06's gap was always wider than the measured one, mostly an edge of absorption, by 1.0 eV on average."}, "notes": ["The least direct gap is taken within one spin.", "HSE06 with spin–orbit coupling isn't set up here for magnets.", "The remaining notes are on the crystal's structure and ground state.", "r²SCAN can choose the wrong magnetic order, or give one to a crystal that really has none."], "caution": "The crystal's structure or ground state is in some doubt; see the notes after the results.", "structure": {"cell": {"a": 6.169, "c": 7.716}, "sites": [["Rb", "1a", 0, 0, 0], ["K", "2d", "1/3", "2/3", 0.3292], ["Gd", "1b", 0, 0, 0.5], ["Nb", "2d", "1/3", "2/3", 0.7705], ["O", "2d", "1/3", "2/3", 0.003], ["O", "6i", 0.1714, 0.8286, 0.6788]], "relaxed_in": "r²SCAN", "starting_structure": "a calculated one from the Open Quantum Materials Database"}, "values": {"band_gap_eV": 5.86, "gap_type": "indirect", "valence_top_at": "M", "conduction_bottom_at": "Γ", "least_direct_gap_eV": 5.89, "least_direct_gap_at": "Γ", "band_gap_with_spin_orbit_eV": null}, "ground_state": {"method": "r²SCAN", "program": "dft", "energy_above_hull_meV_per_atom": 17, "band_gap_eV": 4.8, "magnetic_order": "ferromagnetic", "kind_of_order_is_decided_in_this_method": false}, "notes_on_the_results": {"notes": ["Both edges belong to the majority spin.", "The remaining notes are on the crystal's structure and ground state.", "The magnetic order is undecided, since the lowest states are too close to rank with confidence.", "The gap depends on the order: in r²SCAN and on the same k-points, another state, with opposed spins and no net moment, has a gap that is 0.09 eV wider."]}, "run_times": {"this_property": ["HSE06 single point with band energies (14 atoms, 18 k-points, bands at 2 k-points, spin-polarised): 35 s on 16 vCPUs (Intel Xeon)."]}}